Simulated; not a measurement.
{"conductor": "Hf (hcp)", "boundary": "(10-15)[1-210] symmetric tilt boundary", "disorientation_deg": 40, "series": ["The resistance of grain boundaries in Hf (hcp): symmetric tilt about [1-210]", "The resistance of the (10-15)[1-210] symmetric tilt boundary in hcp conductors"], "method": "Landauer transmission at zero bias between two semi-infinite perfect crystals, from plane-wave PAW DFT in our DFT code, in r²SCAN, PBEsol, LAK (the meta-GGA of Lebeda, Aschebrock and Kümmel) and PBEsol+SOC (with spin–orbit coupling), all on one structure. The junction's potential comes from a slab of 119 atoms, with about 15 Å or more of each crystal, k-points that span 38 Å or more, a Gaussian smearing of 0.1 eV and no search for lower electronic states. Each crystal's potential comes from a bulk run of its own. The plane waves fade out smoothly around 330 eV in r²SCAN, 300 eV in PBEsol, 570 eV in LAK and 300 eV in PBEsol+SOC. The conductance per area, G, is averaged over the electrons' energies at 300 K, with the atoms at rest, and is summed over 485 inequivalent k-points in r²SCAN, which the program refined. With G₁ and G₂ the perfect crystals' ballistic conductances, the specific resistance is 1/G − (1/G₁ + 1/G₂)/2, a formula that takes the arriving electrons' directions to be randomised. 1 fΩ m² is 10⁻¹⁵ Ω m². In r²SCAN, PBEsol, LAK and PBEsol+SOC we left out the program's second self-consistent run, at 300 K and on refined k-points.", "structure_found_by": "The clean boundary is flat, ordered and at 0 K. 10,121 trials on interatomic potentials, ranked by the learned potential PET-MAD, proposed its forms. r²SCAN relaxed the best in a periodic bicrystal, whose boundaries are about 15 Å apart, and this is the lowest that ended soundly, or the simplest that ties with it. It was then set between two perfect crystals at r²SCAN's lattice, which were held at the offset of that bicrystal's grains, and r²SCAN relaxed the 26 Å between them again, in a slab with about 7 Å or more of each.", "tests": "On 15 ordered grain boundaries in 11 conductors, 25 Å of each crystal in the slab changed the resistance by at most 0.5%. Relaxing a region about 10 Å thicker around each of those boundaries changed its resistance by at most 2%. As a second code, SIESTA with TBtrans repeated 200 of our smaller ordered boundaries in PBEsol, on the same structures and by the same formula. Of those, 95 had a guest, and 183 were drawn at random. It gave no result on 2 more. Our DFT code's whole resistance differed from SIESTA's by a median 1.3%, and by at most 20%.", "lab_check": "This method missed its lab check. As a share of what measured polycrystals show for each boundary crossed, which is itself uncertain by up to twofold, the median resistance of clean coincidence boundaries was about 90% in Al, 20% in Cu and 20% in Ni. Against less certain measurements it was about 50% in Au and 80% in Mo. Aluminium's coherent twin resisted 9 times as much as in its one measurement, in each of two programs. Earlier studies by this method missed too, as real boundaries in bulk metals resisted more than the calculated ones.", "doubts": ["Some of these results are doubtful; see the notes after them."], "results": {"r²SCAN": {"specific_resistance_fOhm_m2": 2.92, "conductance_per_fOhm_m2": 0.2146, "perfect_crystal's_ballistic_conductance_per_fOhm_m2": 0.574, "percent_of_channels_reflected": 62.6, "program's_estimate_of_the_k_sum's_error_in_the_conductance_percent": 0.8}, "PBEsol": {"specific_resistance_fOhm_m2": 2.94, "conductance_per_fOhm_m2": 0.217, "perfect_crystal's_ballistic_conductance_per_fOhm_m2": 0.598, "percent_of_channels_reflected": 63.7, "program's_estimate_of_the_k_sum's_error_in_the_conductance_percent": 0.7}, "LAK": {"specific_resistance_fOhm_m2": 2.85, "conductance_per_fOhm_m2": 0.2142, "perfect_crystal's_ballistic_conductance_per_fOhm_m2": 0.549, "percent_of_channels_reflected": 61.0, "program's_estimate_of_the_k_sum's_error_in_the_conductance_percent": 0.7}, "PBEsol+SOC": {"specific_resistance_fOhm_m2": 2.98, "conductance_per_fOhm_m2": 0.2122, "perfect_crystal's_ballistic_conductance_per_fOhm_m2": 0.577, "percent_of_channels_reflected": 63.2, "program's_estimate_of_the_k_sum's_error_in_the_conductance_percent": 0.8}}, "range_across_methods_as_percent_of_their_mean": 4.6, "resistivity_that_one_such_boundary_across_a_line_every_10_nm_would_add_uOhm_cm": {"r²SCAN": 29.2, "PBEsol": 29.4, "LAK": 28.5, "PBEsol+SOC": 29.8}, "copper_calculated_likewise": {"boundary": "Σ5 (210)[001] symmetric tilt boundary", "specific_resistance_fOhm_m2": {"r²SCAN": 0.142, "PBEsol": 0.14, "LAK": 0.146}, "this_boundary's_over_that": {"r²SCAN": 21, "PBEsol": 21, "LAK": 20}}, "the_boundary": {"about": "In r²SCAN, for the clean boundary in the periodic bicrystal. A bond joins atoms within 3.84 Å. An atom is disturbed if its neighbours lie, as a root mean square, over a tenth of the shortest bond from their places in either grain. The grains are distorted even in their middles, so the bicrystal's two boundaries interact. ", "lattice_constants_A": [3.198, 3.198, 5.047], "energy_J_m2": 1.031, "excess_volume_A3_per_A2": 0.12, "repeat's_area_A2": 47.1, "the_boundary's_plane_is": "no mirror or glide plane", "disturbed_atoms_per_nm2": 25.5, "net_bonds_missing_per_nm2": 2.1, "shortest_distances_A": {"bicrystal": {"Hf–Hf": 2.83}, "bulk": {"Hf–Hf": 3.13}}}, "its_electrons": {"method": "r²SCAN", "percent_reflected_at_0.15_eV_below_the_Fermi_level_at_it_and_0.15_eV_above": [64, 63, 61]}, "structure": {"repeat_in_the_plane_A": [[3.1985, 0.0, 0.0], [-1.5992, 14.7406, 0.0]], "lower_crystal": {"fills_the_heights_below_A": 2.006, "vectors_A": [[-3.1985, 0.0, 0.0], [1.5992, -14.7406, 0.0], [-1.5992, 2.6026, 0.9483]], "atoms_A": [["Hf", -0.8, 12.382, 9.197], ["Hf", 0.8, 14.114, 7.142]]}, "atoms_between_A": [["Hf", 2.399, 1.085, 2.422], ["Hf", -0.8, 8.909, 2.546], ["Hf", 0.8, 3.701, 3.346], ["Hf", 0.8, 11.514, 3.503], ["Hf", 2.399, 6.315, 4.273], ["Hf", -0.8, 14.096, 4.469], ["Hf", 0.8, 8.919, 5.244], ["Hf", 2.399, 1.955, 5.408], ["Hf", -0.8, 11.506, 6.22], ["Hf", 0.8, 4.569, 6.32], ["Hf", 0.8, 14.086, 7.18], ["Hf", 2.399, 7.193, 7.263], ["Hf", 0.8, 1.928, 8.071], ["Hf", 0.8, 9.796, 8.252], ["Hf", 2.399, 4.598, 8.949], ["Hf", -0.8, 12.378, 9.286], ["Hf", 0.8, 7.202, 9.95], ["Hf", 2.399, 0.189, 10.228], ["Hf", 0.8, 2.794, 10.931], ["Hf", -0.8, 9.86, 10.997], ["Hf", 2.399, 5.513, 11.924], ["Hf", 0.8, 12.336, 12.068], ["Hf", 0.8, 8.144, 12.948], ["Hf", 0.8, 0.288, 13.002], ["Hf", 2.399, 2.872, 13.433], ["Hf", -0.8, 10.515, 14.262], ["Hf", 2.399, 6.355, 14.741], ["Hf", 0.8, 13.09, 14.969], ["Hf", 0.8, 3.945, 15.751], ["Hf", 2.399, 1.319, 16.035], ["Hf", 0.8, 8.451, 16.189], ["Hf", -0.8, 13.719, 17.407], ["Hf", 2.399, 5.811, 17.567], ["Hf", 0.8, 11.05, 17.735], ["Hf", 0.8, 3.057, 18.424], ["Hf", -0.8, 8.503, 19.016], ["Hf", 2.399, 0.605, 19.434], ["Hf", -0.8, 12.635, 20.106], ["Hf", 0.8, 5.853, 20.157], ["Hf", 0.8, 10.158, 21.091], ["Hf", 2.399, 3.212, 21.05], ["Hf", -0.8, 7.602, 22.098], ["Hf", 0.8, 0.613, 22.041], ["Hf", 0.8, 12.734, 22.843], ["Hf", 0.8, 4.978, 23.08], ["Hf", -0.8, 10.167, 23.83], ["Hf", 2.399, 2.362, 24.062], ["Hf", 0.8, 7.575, 24.804], ["Hf", -0.8, 14.468, 24.957], ["Hf", 2.399, 4.958, 25.756], ["Hf", 0.8, 11.882, 25.902], ["Hf", 0.8, 2.35, 26.723], ["Hf", -0.8, 9.299, 26.851], ["Hf", 0.8, 14.483, 27.649], ["Hf", 0.8, 6.687, 27.789]], "upper_crystal": {"fills_the_heights_above_A": 28.201, "vectors_A": [[3.1985, 0.0, 0.0], [-1.5992, 14.7406, 0.0], [1.5992, -2.6026, 0.9483]], "atoms_A": [["Hf", 2.399, 2.358, 24.013], ["Hf", 0.8, 0.627, 21.958]]}}, "notes_on_the_results": {"doubts": ["In the transmission's longer slab r²SCAN leaves a force of 0.12 eV/Å on a relaxed atom."]}, "run_times": ["r²SCAN relaxation between two leads, in our DFT code (83 atoms): 309 s on 32 vCPUs (AMD EPYC 9755).", "r²SCAN transmission in our DFT code (119 atoms): 2,671 s on 32 vCPUs (Intel Xeon).", "PBEsol transmission in our DFT code (119 atoms): 2,741 s on 32 vCPUs (Intel Xeon).", "LAK transmission in our DFT code (119 atoms): 2,930 s on 32 vCPUs (AMD EPYC 9755).", "PBEsol+SOC transmission in our DFT code (119 atoms): 585 s on one H100."]}